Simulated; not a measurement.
{"material": "amorphous Ge₄₃Si₁₇Se₄₀", "nominal_atomic_percent": {"Ge": 43.0, "Se": 40.0, "Si": 17.0}, "how_its_cells_were_made": "A learned potential (a NEP) cooled 6 melts of about 100 atoms (starting temperature 1200 K) at 0.7 K/ps, under 0.3 GPa, and another, PET-MAD, annealed them. VASP, in r²SCAN+rVV10 without spin, then relaxed each glass's atoms and volume at 0 K. The melts were cooled under a load, which was chosen to bring six trial glasses near their measured densities. So fast a quench leaves more disorder than a real glass has, and the composition may really crystallise or unmix.", "cell": "Number 4 of 6. One cell's values scatter about the glass's.", "atoms_in_the_cell": {"Ge": 43, "Se": 40, "Si": 17}, "structure": {"method": "A learned potential's quench, last relaxed in r²SCAN+rVV10 by our DFT code.", "cubic_cell_side_angstrom": 13.673, "positions_angstrom": {"Ge": [[1.97, 7.53, 5.89], [12.72, 0.99, 3.41], [13.1, 7.32, 5.54], [11.76, 12.59, 2.33], [8.78, 9.12, 2.91], [12.54, 4.89, 4.91], [13.37, 2.91, 1.89], [10.49, 10.27, 7.18], [0.3, 3.15, 8.01], [3.43, 3.25, 5.04], [0.47, 0.27, 12.87], [8.73, 2.95, 12.53], [2.59, 1.37, 13.3], [11.24, 10.2, 3.13], [5.16, 2.4, 10.89], [8.43, 3.25, 6.53], [0.05, 9.87, 10.15], [6.27, 2.06, 13.0], [1.14, 13.67, 4.13], [10.31, 1.05, 13.1], [12.17, 13.36, 9.18], [4.42, 10.19, 1.78], [2.83, 2.86, 11.33], [0.28, 10.97, 6.48], [1.05, 13.31, 6.55], [12.46, 10.99, 8.42], [4.8, 6.13, 10.16], [2.14, 2.62, 1.65], [2.04, 8.32, 9.36], [0.52, 0.15, 10.44], [11.91, 1.72, 7.8], [4.25, 5.22, 3.61], [6.87, 1.16, 6.21], [10.13, 3.91, 10.65], [4.56, 11.59, 13.36], [10.23, 3.71, 4.88], [3.04, 1.37, 3.53], [12.16, 9.68, 5.37], [9.16, 12.31, 8.12], [10.35, 13.49, 10.85], [4.74, 0.28, 0.3], [12.52, 2.04, 13.38], [11.38, 1.59, 5.38]], "Se": [[5.49, 4.2, 0.19], [8.6, 1.18, 9.74], [6.59, 1.45, 3.49], [5.78, 8.25, 1.31], [4.81, 2.79, 6.98], [4.15, 9.27, 10.5], [7.49, 5.41, 6.96], [1.03, 3.33, 5.64], [0.79, 5.99, 10.83], [1.81, 9.18, 13.17], [2.68, 5.87, 7.57], [12.88, 5.13, 2.51], [2.71, 8.86, 2.87], [12.73, 8.74, 1.81], [1.51, 11.99, 2.39], [6.35, 4.2, 9.94], [8.89, 4.94, 0.25], [3.49, 12.94, 6.71], [9.32, 8.55, 13.56], [5.16, 11.68, 3.54], [2.27, 9.67, 7.01], [12.74, 7.02, 7.96], [9.66, 2.9, 2.61], [5.24, 0.36, 9.65], [9.26, 8.43, 8.11], [6.78, 11.1, 12.65], [9.37, 11.4, 10.48], [12.4, 3.04, 11.18], [10.37, 6.3, 10.71], [9.5, 6.99, 3.96], [9.5, 13.14, 1.27], [2.43, 6.03, 0.11], [6.82, 11.54, 8.09], [1.81, 11.77, 10.14], [6.6, 4.93, 3.3], [12.1, 10.05, 11.92], [6.86, 7.39, 11.52], [9.54, 13.59, 5.08], [7.39, 9.94, 5.04], [5.55, 8.19, 7.48]], "Si": [[7.42, 9.52, 7.39], [2.89, 5.22, 11.64], [9.79, 2.75, 8.53], [8.89, 6.6, 12.38], [3.84, 7.51, 4.32], [7.07, 8.93, 13.24], [7.48, 6.32, 4.87], [2.97, 10.63, 11.83], [13.44, 10.04, 0.07], [5.98, 8.08, 5.24], [3.7, 1.01, 8.1], [8.86, 0.88, 3.11], [1.86, 1.85, 9.35], [0.64, 5.48, 8.58], [13.58, 12.23, 0.78], [4.85, 0.08, 2.69], [3.54, 4.48, 1.37]]}}, "density": {"method": "The volume that VASP's r²SCAN+rVV10 gave after the learned potential's quench.", "known_error": "It was about 4% under the measured density in 32 chalcogenide glasses and films.", "g_per_cm3": 4.39}, "thermal_conductivity": {"method": "Calculated by the harmonic theory of Allen and Feldman, in r²SCAN+rVV10 without spin, by our plane-wave PAW DFT code. That relaxed the cell's atoms again at its volume, to 0.003 eV/Å, and found its force constants by perturbation theory, at 300 eV and Γ. They were interpolated to 4×4×4 wavevectors. The long-ranged forces of the Born charges are left out in this cell, where the filled and empty levels at that k-point, which may be a defect's, lie within 0.5 eV, and the levels there are smeared by 0.05 eV. A mode's diffusivity sums its couplings to the others by the heat flux, and we gave that sum's delta function a Gaussian's standard deviation of 0.51 meV, which is four spacings of the lower half of the modes. The modes have Bose–Einstein statistics, and the structure is frozen at every temperature. Anharmonicity, the long free paths of sound waves, any electrons' heat and a film's interfaces are left out.", "known_error": "It usually reads low, and it failed its check on changes. For about 35 chalcogenide glasses and films at room temperature, it gave a median of about 0.75 of the measured value, and 0.6 to 1.15 for eight in ten. Most bulk selenides read about 0.7, as did Ge₂Sb₂Te₅, the best-measured film, while one laboratory's films and two Te-rich glasses mostly read high. It followed the changes among bulk Ge–Ga–Se glasses, but among like tellurides it did worse than assuming none. Other temperatures are unchecked, and many such glasses soften or crystallise below 600 K.", "at_300_k_w_per_m_k": 0.217, "along_x_y_and_z_at_300_k_w_per_m_k": [0.215, 0.206, 0.23], "by_temperature_w_per_m_k": {"100 K": 0.189, "150 K": 0.205, "200 K": 0.212, "250 K": 0.215, "300 K": 0.217, "400 K": 0.219, "500 K": 0.22, "600 K": 0.221}}, "run_times": ["r²SCAN+rVV10 relaxation, perturbation theory and Allen–Feldman sums in our DFT code (100 atoms): 746 s on 16 vCPUs (AMD EPYC)."]}